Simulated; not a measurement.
{"formula": "TiMo(PO4)3", "space_group": "R3c", "property": "magnetic ground state among collinear orders", "method": {"name": "r²SCAN+U (U = 1.4 eV on Ti and 2.7 eV on Mo)", "program": "dft", "known_error": "On oxides and halides with a U in our tests, it told rightly whether a magnet has a net moment or is an antiferromagnet in 158 of 184, missed measured ordered moments by 0.3 μB on average, and gave an order to 10 of 11 that really have none. Its competing phases and elements may have used one too. Put on one zero, their energies agreed within 0.13 meV per atom in nine of ten, but about one magnetic run in fifty ended in another state."}, "notes": ["The moments are spins alone, and a site's is that within a sphere whose radius is about 0.4 of its atom's shortest bond. That holds only a third to three quarters of a 4d or 5d ion's spin.", "The gap in r²SCAN+U may be too narrow, but a U on Mo or W can also open a gap in a crystal that is really a metal.", "A U can give moments to a compound with one d electron that really has none, as it does the metal SrVO₃, and VO₂, whose ions really pair."], "caution": "Some of these results are doubtful; see the notes after them.", "structure": {"cell": {"a": 8.633, "c": 21.44}, "sites": [["Ti", "6a", 0, 0, -0.0004], ["Mo", "6a", 0, 0, 0.2201], ["P", "18b", 0.0029, 0.2859, 0.1096], ["O", "18b", 0.0205, 0.1927, 0.0527], ["O", "18b", 0.0283, 0.1961, 0.772], ["O", "18b", 0.1573, 0.468, 0.8361], ["O", "18b", 0.1657, 0.4708, 0.1157]], "relaxed_in": "r²SCAN+U (U = 1.4 eV on Ti and 2.7 eV on Mo)", "starting_structure": "a calculated one from the Materials Project"}, "values": {"magnetic_order": "antiferromagnetic", "kind_of_order_is_decided_in_this_method": false, "net_moment_μB_per_formula_unit": 0.0, "site_moments_μB": {"Mo": [0.56, -0.56]}, "list_of_orders": [{"order": "the ground state's order (spins opposed in all of the Mo–Mo pairs at 6.13 Å)", "energy_meV_per_magnetic_atom": -0.2}, {"order": "spins opposed in 2/3 of the Mo–Mo pairs at 6.13 Å", "energy_meV_per_magnetic_atom": -0.1}, {"order": "spins opposed in half of the Mo–Mo pairs at 6.13 Å", "energy_meV_per_magnetic_atom": -0.1}, {"order": "spins opposed in 1/3 of the Mo–Mo pairs at 6.13 Å", "energy_meV_per_magnetic_atom": 0.0}, {"order": "parallel spins", "energy_meV_per_magnetic_atom": 0}]}, "ground_state": {"method": "r²SCAN+U", "program": "dft", "energy_above_hull_meV_per_atom": 19}, "notes_on_the_results": {"notes": ["By their coarse meshes of k-points, the list's energies can be several meV off.", "The lowest orders that were compared lie within 1 meV per magnetic atom of each other, so in this method the crystal would order only below about 10 K, if at all, unless other pairs of spins couple more strongly.", "The magnetic order is undecided, since the lowest states are too close to rank with confidence. One of them has a net moment of 1.0 μB per formula unit, and the values are for another. Spins are opposed in all of the Mo–Mo pairs at 6.13 Å and in none at 8.63 Å. The spins form alternating (001) layers, 3.6 Å apart. With its spins parallel, the net moment is 1.00 μB per formula unit, which counts the spin outside the spheres too.", "This is the lowest state found from six collinear starts. The list's distances and energies, per Mo, are from rougher runs with fewer k-points, on the structure relaxed from parallel spins. With the full k-points, and relaxed only where that promised a gain, this state lies 0.2 meV per Mo below parallel spins. Relaxing this order promised next to no gain, so its structure is the one to which the parallel start relaxed. The gap depends on the order: in r²SCAN+U and on the same k-points, another state, with a net moment of 1.0 μB per formula unit, has a gap that is 0.32 eV narrower. The list leaves out the state without moments, which lies at +724.", "The electrons with a U may settle in several states, and this is the lowest that a search found in this cell."]}}